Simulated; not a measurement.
{"formula": "OsAl2", "space_group": "I4/mmm", "property": "relaxed structure and ground state", "method": {"name": "r²SCAN0", "program": "dft", "in_general": "The crystal is relaxed with density functional theory in a plane-wave PAW code, using r²SCAN0, a hybrid of r²SCAN with a quarter of exact exchange, with spin. DFT starts from a learned potential's guess (PET-MAD or PET-OMat) where that lies near the starting structure, and from the starting structure too where the guess goes far. A few collinear magnetic orders are tried wherever a moment survives, and the relaxation keeps the starting symmetry unless such an order lowers it. All this is at 0 K, for perfectly ordered crystals, without zero-point energy, spin–orbit coupling, a Hubbard U or long-range dispersion forces. Here r²SCAN relaxes each crystal first and searches its magnetic orders. r²SCAN0 then relaxes it again on a coarser k-mesh, and its energy is corrected to the usual mesh by the change that r²SCAN shows between the two. In HSE06, where we tested it, that leaves an error of about 2 meV per atom in an insulator, and up to 20 in a metal. Where both functionals give a crystal no moments and a gap of over 0.15 eV, and r²SCAN shows that the coarser mesh displaces its structure, that is corrected in the same way.", "caveats": ["Here k is in the reciprocal axes of the conventional cell. r²SCAN0 is meant for wide gaps. In our tests, those that it put under 5 eV were 0.8 eV too wide on average."]}, "values": {"volume_Å3_per_atom": 13.57, "density_g_per_cm3": 9.96, "formation_energy_eV_per_atom": -0.847, "band_gap_eV": 1.7, "least_direct_gap_eV": 2.9, "magnetic_order": "none"}, "structure": {"cell": {"a": 3.136, "c": 8.275}, "sites": [["Os", "2a", 0, 0, 0], ["Al", "4e", 0, 0, 0.3394]], "relaxed_in": "r²SCAN0", "starting_structure": "a calculated one from the Materials Project", "before_relaxation": {"space_group": "I4/mmm", "cell": {"a": 3.155, "c": 8.303}, "sites": [["Os", "2a", 0, 0, 0], ["Al", "4e", 0, 0, 0.3387]]}}, "notes_on_the_results": {"notes": ["Relaxed OsAl₂: space group I4/mmm, 3 atoms in the primitive cell, 13.57 Å³ per atom, 9.96 g/cm³", "Neighbours: Os has 10 Al (8 at 2.59 and 2 at 2.81 Å) and 4 Os at 3.14 Å. Al has 5 Os (4 at 2.59 and 1 at 2.81 Å) and 5 Al (1 at 2.66 and 4 at 2.67 Å).", "Formation energy: −0.847 eV per atom, from hcp Os (space group P6_3/mmc) and fcc Al (space group Fm-3m).", "Magnetism: no moments. No lower state with moments came from a search in r²SCAN, or from a start with high spins in r²SCAN0.", "r²SCAN had relaxed the crystal to 13.80 Å³ per atom.", "Band gap (r²SCAN0): 1.70 eV, indirect, from a point near k = (0.23, 0.23, 0) to a point near k = (0.31, 0.31, 1). The least direct gap is 2.90 eV, at a point near k = (0.5, 0.37, 0.5). On this structure r²SCAN's gap is 0.45 eV, and its least direct gap is 1.49 eV. Here k is in the reciprocal axes of the conventional cell. r²SCAN0 is meant for wide gaps. In our tests, those that it put under 5 eV were 0.8 eV too wide on average."]}, "run_times": {"this_calculation": ["r²SCAN single point, 5 runs (3 atoms): from 3 s (864 k-points) to 10 s (1,152 k-points) on 4 vCPUs (Intel Xeon), summing to 28 s.", "r²SCAN relaxation (3 atoms, 512 k-points, 6 steps): 5 s on 4 vCPUs (Intel Xeon).", "r²SCAN0 single point, 3 runs (3 atoms): from 4 s (432 k-points) to 20 s (243 k-points, spin-polarised) on 16 vCPUs, summing to 31 s.", "r²SCAN0 single point (3 atoms, 243 k-points, spin-polarised): 18 s on 16 vCPUs (Intel Xeon).", "r²SCAN0 relaxation (3 atoms, 243 k-points, 6 steps): 8 s on 16 vCPUs (AMD EPYC).", "r²SCAN single point with band energies, 3 runs (3 atoms, 512 k-points): from 4 s (bands at 51 k-points) to 7 s (bands at 286 k-points) on 4 vCPUs (Intel Xeon), summing to 16 s.", "r²SCAN0 single point with band energies (3 atoms, 432 k-points, bands at 6 k-points): 13 s on 16 vCPUs (Intel Xeon).", "Together these used 22 vCPU-minutes."]}}